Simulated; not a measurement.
{"step": "cyclo[C(CH2CH3)CH2CH2CHCH]* → EtCpH* + H*", "abbreviations": {"EtCpH": "1-ethylcyclopentadiene, C7H10"}, "face": "Mo(110)", "about": "Part of a network of reactions for the thermal atomic layer deposition of Mo on itself. The slab was cut from the crystal at rev-vdW-DF2's lattice (a = 3.149 Å), and is 6.7 Å thick, with its lowest 50% of atoms held. In rev-vdW-DF2's tests of this slab with Cl, CO and an adatom, a finer k-mesh than the energies' moved an energy of adsorption by up to 0.03 eV (1.5%), a wider cell (where the site was the same) by 0.02 eV (0.8%), and more held layers by 0.02 eV (0.9%), where the percentages are of those energies' mean size. ", "method": "Plane-wave PAW DFT in our DFT code. rev-vdW-DF2 made the structures and vibrations, from starts that learned potentials proposed, and r²SCAN+rVV10, optB88-vdW and RPBE are single points on those structures. optB88-vdW is close kin to rev-vdW-DF2, so their agreement shows little, and RPBE has no dispersion, so it binds large fragments too weakly. A star marks what is adsorbed. Each fragment is alone in its cell on a clean face, where a film that grows is crowded and rough. Energies are electronic, with no zero-point energy unless they say so. The slab is Mo64, with its lowest 32 atoms held, in a cell of 1.12 nm² by 25 Å, with a dipole correction. Its k-mesh is 2×2 shifted for structures and 3×3 for energies, which are extrapolated from a Gaussian smearing of 0.2 eV. Each energy had a search for lower electronic states. rev-vdW-DF2's also tested for a magnet, and the other methods have spin only where it found one. Wavenumbers are with the slab held still, so by the reduced mass the stretch of a bond to one of its atoms is too low, by up to about half where that atom is much the lighter. Reactants and products are each at their lowest found, and apart, from runs that aren't among those timed here. Atoms count as bonded within 1.22 times the sum of their covalent radii plus 0.1 Å, and hollows of different stacking aren't told apart.", "search": "The learned potential PET-MAD began 18 scans and 40 guesses with the bonds half made, and refined the lowest, which it also tried at 24 other places. Another learned potential climbed from 32 copies of the lowest tops. DFT tried 4 of the lowest paths, and a lower one may exist. Moves between sites and conformers are taken to be faster than the step. One calculator jumped between all these structures, which is the likely cause of any warning on its trajectory's energy.", "known_errors": ["Against 15 barriers of small molecules on Ru, Rh, Ir and NiAl, derived from measurements (three are those of functionals that match molecular beams, one of them RPBE), the mean absolute error was 0.41 eV (46% of the mean size) in rev-vdW-DF2, 0.50 (55%) in r²SCAN+rVV10, 0.35 (39%) in optB88-vdW and 0.16 (18%) in RPBE. On average rev-vdW-DF2 put the 7 from the gas 0.56 eV (77%) too low, the 5 splittings on the surface 0.29 eV (31%) too low and the 3 recombinations 0.28 eV (22%) too high. In rev-vdW-DF2, 29 differences between them of over 0.2 eV (0.87 on average) were 58% off, and 86% had the right sign. So rev-vdW-DF2 missed our pass mark (0.2 eV and 25%, with differences under 50% off and 85% right in sign). RPBE met it. Trends between faces are barely tested. No measured case had a halogen, a precursor or a large ligand, or was on Mo or a silicide.", "A random 162 steps were searched again on PET-MAD alone, about three times as hard and from another seed. In rev-vdW-DF2 its top was over 0.1 eV lower (about 14% of a typical barrier) in 24, and that much higher in 11. Only 10 of the lower ones were converged saddles that lead to the products, and those were at most 0.5 eV lower.", "As a test of the program alone, VASP made r²SCAN+rVV10 single points on the same structures for 1099 steps of smaller fragments without spin. Its barriers differed from our DFT code's by a mean 0.004 eV (0.6% of their mean size), and by at most 0.03."], "outcome": "The top is a saddle that was converged on DFT's forces, with a negative curvature along its mode. DFT relaxations from its two sides gave the structures before and after it. Those could stop at 0.05 eV/Å, so either may be a shelf and no true minimum.", "top_above_the_reactants_eV": {"rev-vdW-DF2": 0.19, "r²SCAN+rVV10": 0.22, "optB88-vdW": 0.23, "RPBE": 0.22, "range": "0.04 eV, 19% of their mean size (0.04 eV without RPBE)"}, "reaction_energy_eV": {"rev-vdW-DF2": -0.57, "r²SCAN+rVV10": -0.59, "optB88-vdW": -0.55, "RPBE": -0.52, "range": "0.07 eV, 13% of their mean size (0.04 eV without RPBE)", "signs": "agree"}, "rates": {"about": "By transition-state theory, at kT/h over the highest in free energy of the top and the two sides, with no tunnelling, diffusion or count of equivalent paths. Where two fragments meet, a constant is per site, and is to be multiplied by both coverages. The adsorbate's atoms vibrate harmonically on a rigid slab, with imaginary modes and those under 50 cm⁻¹ raised to that, which understates the entropy of what is loosely bound.", "°C": [200, 300, 400], "forward": {"rev-vdW-DF2_zero_point_change_to_the_top_eV": -0.12, "rev-vdW-DF2_prefactor_over_the_top_at_300_°C_per_s": "8.7e+12", "log10_rate_constant_per_s": {"rev-vdW-DF2": [12.1, 12.3, 12.5], "r²SCAN+rVV10": [11.8, 12.1, 12.3], "optB88-vdW": [11.8, 12.0, 12.2], "RPBE": [11.8, 12.0, 12.2], "range": [0.3, 0.3, 0.3], "range_without_RPBE": [0.3, 0.3, 0.3]}}, "backward": {"rev-vdW-DF2_zero_point_change_to_the_top_eV": -0.04, "rev-vdW-DF2_prefactor_over_the_top_at_300_°C_per_s": "1.6e+13", "log10_rate_constant_per_s": {"rev-vdW-DF2": [5.5, 6.9, 7.9], "r²SCAN+rVV10": [4.9, 6.4, 7.5], "optB88-vdW": [5.3, 6.7, 7.7], "RPBE": [5.6, 7.0, 8.0], "range": [0.7, 0.6, 0.5], "range_without_RPBE": [0.6, 0.5, 0.4]}}}, "in_rev-vdW-DF2": {"apart": {"cyclo[C(CH2CH3)CH2CH2CHCH]*": "C to 1 Mo (×2); C to 2 Mo (×2); H to 1 Mo", "EtCpH*": "C to 1 Mo (×3); C to 2 Mo (×2); H to 1 Mo", "H*": "H to 3 Mo"}, "along_the_path": {"before": {"eV_against_the_top_on_the_structures_mesh": -0.19, "parting_C13–H15_Å": 1.17, "bonded": "C to 1 Mo (×2); C to 2 Mo (×2); H to 1 Mo"}, "top": {"eV_against_the_top_on_the_structures_mesh": 0.0, "parting_C13–H15_Å": 1.53, "bonded": "C to 1 Mo (×2); C to 2 Mo (×2); H to 1 Mo"}, "after": {"eV_against_the_top_on_the_structures_mesh": -0.46, "parting_C13–H15_Å": 2.41, "bonded": "C to 1 Mo (×2); C to 2 Mo (×2); H to 3 Mo"}}, "at_the_top": {"bonds_to_the_slab_Å": {"C8–Mo(s)": [2.24], "C9–Mo(s)": [2.25, 2.52], "C11–Mo(s)": [2.32, 2.37], "C13–Mo(s)": [2.36], "H15–Mo(s)": [1.81]}, "own_bonds_Å": {"C1–C5": 1.52, "C5–C8": 1.51, "C8–C9": 1.48, "C9–C11": 1.51, "C11–C13": 1.48, "C8–C16": 1.53, "C13–C16": 1.52}, "bader_charge_e": -1.07, "bader_charges_e": {"C1": 0.03, "C5": 0.05, "C8": -0.19, "C9": -0.34, "C11": -0.33, "C13": -0.12, "C16": 0.05}, "work_function_eV": {"clean": 4.84, "with_it": 3.96}, "d_band_centre_of_the_bonded_atoms_when_clean_eV": -0.21, "largest_move_of_a_slab_atom_Å": 0.16, "wavenumbers_cm-1": "928i 70 91 119 146 165 210 233 255 317 380 394 432 492 556 624 705 724 740 833 875 888 915 936 941 1003 1012 1026 1045 1068 1130 1146 1173 1199 1206 1238 1276 1291 1344 1377 1407 1419 1431 1696 2725 2761 2780 2807 2839 2843 2910 2969 3020 3042", "structure_Å": "C1 0.00 0.00 3.27; H2 0.64 -0.52 4.01; H3 -0.23 1.00 3.66; H4 0.63 0.14 2.37; C5 -1.26 -0.79 2.97; H6 -1.81 -0.96 3.92; H7 -1.97 -0.17 2.37; C8 -1.03 -2.13 2.30; C9 -2.20 -2.94 1.88; H10 -3.21 -2.70 2.30; C11 -1.74 -4.39 1.91; H12 -2.46 -5.17 2.25; C13 -0.39 -4.46 2.47; H14 -0.16 -5.31 3.12; H15 0.85 -4.67 1.60; C16 -0.06 -3.07 3.02; H17 1.00 -2.80 2.89; H18 -0.27 -3.05 4.11; Mo(s) -1.08 -2.21 0.06; Mo(s) -3.81 -2.26 0.06; Mo(s) -2.95 -4.90 -0.01; Mo(s) -0.22 -4.85 0.15"}}, "run_times": ["a search for a fragment's poses with the learned potential PET-MAD (82 atoms): 466 s on 16 vCPUs (AMD EPYC).", "a search for a step's saddles with the learned potential PET-MAD (82 atoms): 395 s on 16 vCPUs (AMD EPYC).", "rev-vdW-DF2 search for a saddle and its ends in our DFT code, with the learned potential PET-MAD choosing the steps, 2 runs (82 atoms): 328 to 1,408 s each on 16 vCPUs (AMD EPYC, Intel Xeon).", "rev-vdW-DF2 relaxation of a slab in our DFT code (64 atoms): 29 s on 16 vCPUs (AMD EPYC).", "rev-vdW-DF2 single point on a slab in our DFT code, with a search for lower electronic states, 3 runs (64 to 82 atoms): 20 to 416 s each on 16 vCPUs (AMD EPYC, Intel Xeon).", "r²SCAN+rVV10 single point on a slab in our DFT code, with a search for lower electronic states, 2 runs (64 to 82 atoms): 166 to 213 s each on 16 vCPUs (AMD EPYC).", "optB88-vdW single point on a slab in our DFT code, with a search for lower electronic states, 2 runs (64 to 82 atoms): 41 to 114 s each on 16 vCPUs (AMD EPYC, Intel Xeon).", "RPBE single point on a slab in our DFT code, with a search for lower electronic states, 2 runs (64 to 82 atoms): 45 to 60 s each on 16 vCPUs (AMD EPYC).", "searches for saddles and their ends with a learned potential, and not DFT (82 atoms): 11 s on one shared H100.", "rev-vdW-DF2 force constants of an adsorbate by finite differences in our DFT code, 3 runs (82 atoms): 530 to 758 s each on 16 vCPUs (AMD EPYC)."]}